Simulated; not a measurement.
{"series": "Exchange of hydroxide, oxide or water for HF, to give V(V) with 4 × fluoride, at a net charge of q", "what_changes": "the net charge q, by protons", "about": "These values are gathered from the members' own records, and the series may have further members that aren't given here. A pair of members is compared in the methods that have both. The methods disagree on it if two put it in opposite orders, each by more than any stated margin, and it's otherwise too close to tell if one is within that margin. Signs are counted likewise. A percentage is null where the mean size is within the margin. Agreement between methods doesn't show that they're right.", "quantities": [{"quantity": "log₁₀ K of exchange, with no outer waters", "methods_and_checks": ["Single points in def2-TZVPD and SMD water, with any CCSD(T) in a local approximation (DLPNO) and near its basis limit, on B3LYP-D4's structures and vibrations of the lowest forms that a learned potential proposed, at 25 °C. Each species' form was chosen by ωB97M-V, allowing for outer waters, and so needn't be its lowest without them, or in another method. We found too few measured constants of this sort to check it. As a rough guide, this is the check of our binding constants. Against 553 binding constants that were measured, or follow from measured constants, ωB97M-V's values with no outer waters were 9.3 powers of ten off on average (185% of their mean size), with a mean error of +9.3.", "The local approximation can err more for a metal's oxo ions than for other species. On seven such reactions it was within 0.04 eV of canonical CCSD(T) for four, and off by 1.0, 2.2 and 2.3 powers of ten for the rest, the last being for HMnO₄'s pKa with no outer waters, which it puts at −2.0 against the canonical −4.3 (about 50% off)."], "members": [{"member": "q = +1", "note": "[VOF₂(HF)(H₂O)₂]⁺ + HF ⇌ [VOF₂(HF)₂(H₂O)]⁺ + H₂O.", "ωB97M-V": -10.7, "PBE0-D3(BJ)": -11.2, "r²SCAN-D4": -10.5, "LC-ωPBE-D3(BJ)": -11.1, "CCSD(T)": -10.9}, {"member": "q = 0", "note": "[VOF₃(H₂O)₂] + HF ⇌ [VOF₃(HF)(H₂O)] + H₂O.", "ωB97M-V": -3.0, "PBE0-D3(BJ)": -2.8, "r²SCAN-D4": -3.0, "LC-ωPBE-D3(BJ)": -2.8}, {"member": "q = −1", "note": "[VOF₃(OH)(H₂O)]⁻ + HF ⇌ [VOF₄(H₂O)]⁻ + H₂O.", "ωB97M-V": 7.0, "PBE0-D3(BJ)": 6.7, "r²SCAN-D4": 7.3, "LC-ωPBE-D3(BJ)": 7.6, "CCSD(T)": 6.3}]}, {"quantity": "the product's shortest bond from the centre to that ligand, in Å", "methods_and_checks": ["B3LYP-D4 in C-PCM water, with no outer waters. Each species' form was chosen by ωB97M-V, allowing for outer waters, and so needn't be its lowest without them, or in another method."], "members": [{"member": "q = +1", "note": "In [VOF₂(HF)₂(H₂O)]⁺.", "B3LYP-D4": 1.729}, {"member": "q = 0", "note": "In [VOF₃(HF)(H₂O)].", "B3LYP-D4": 1.766}, {"member": "q = −1", "note": "In [VOF₄(H₂O)]⁻.", "B3LYP-D4": 1.82}]}]}